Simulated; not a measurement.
{"formula": "Sr2CdRhO6", "space_group": "P2_1/c", "property": "Bader charges", "method": {"name": "r²SCAN, with Bader's analysis of the density", "program": "our DFT code", "known_error": "In our tests on over 100 crystals, our DFT code's and VASP's mean charges of an element differed by 0.01 e in the median, and by about 0.3 e at most, in perchlorates, where our DFT code's match a calculation with all the electrons."}, "notes": ["A Bader charge is not an oxidation state: in a salt it's usually smaller, and in an alloy it also counts how the atoms share the space.", "Our own script averages the atoms' charges, and gives any maximum of the density on a bond between two like atoms of a non-metal or metalloid to those atoms.", "The remaining notes are on the crystal's structure and ground state.", "r²SCAN can choose the wrong magnetic order, or give one to a crystal that really has none."], "caution": "The crystal's structure or ground state is in some doubt; see the notes after the results.", "values": {"mean_charges_e": {"Sr": 1.64, "Cd": 1.35, "Rh": 1.99, "O": -1.1}, "mean_basin_volumes_Å3": {"Sr": 16.1, "Cd": 13.4, "Rh": 9.6, "O": 13.2}}, "structure": {"cell": {"a": 5.698, "b": 5.832, "c": 9.876, "beta": 125.01}, "sites": [["Sr", "4e", 0.26, 0.0482, 0.7496], ["Cd", "2a", 0, 0, 0], ["Rh", "2d", 0.5, 0, 0.5], ["O", "4e", 0.1884, 0.0242, 0.2697], ["O", "4e", 0.2663, 0.6878, 0.0397], ["O", "4e", 0.3618, 0.2279, 0.0458]], "relaxed_in": "r²SCAN", "starting_structure": "a calculated one from the Alexandria database"}, "ground_state": {"method": "r²SCAN", "program": "our DFT code", "energy_above_hull_meV_per_atom": 4, "magnetic_order": "antiferromagnetic"}, "notes_on_the_results": {"notes": ["The remaining notes are on the crystal's structure and ground state.", "Without a U, the gap in r²SCAN of a compound with moments on an open d shell can be several times too narrow.", "The ground state leaves out spin–orbit coupling, which is strong on Rh, and can change or remove the moments, and with them the order and any gap."]}, "run_times": {"this_property": ["Our DFT code, r²SCAN single point with Bader charges (40 atoms, 96 k-points, spin-polarised): 3.9 min on 16 vCPUs (Intel Xeon)."]}}